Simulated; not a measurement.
{"formula": "Ag4Zn3Ga4", "space_group": "Pmmm", "property": "optical response and colour of a metal", "method": {"name": "r²SCAN", "program": "dft", "known_error": "In our tests on 21 metals, its reflectance near 633 nm missed the measured one by 4 percentage points in the median, but by 19 to 28 in copper, TiN and AuAl₂, and in an earlier test by 38 in VN."}, "notes": ["The spectrum is that of independent particles, without local fields or spin–orbit coupling. The free electrons' damping isn't calculated, but taken as 0.1 eV. The transitions between bands are smeared by 0.1 eV, and their lifetimes, which would smooth peaks and dips, are left out.", "A reflectance is a flat surface's at normal incidence, and the colour is that of its mirror reflection in daylight. They and ε are means over polarisations. The film is free-standing and has that mean ε, and the sunlight is AM1.5G. The sphere is far smaller than the wavelength, and a value for a range is a mean over photon energy.", "r²SCAN puts the filled d bands of Ag too high, so any transitions from them begin too low, in a true metal by some tenths of an eV.", "The lowest plasmon is taken as the first energy at which ε₁ rises through zero with an ε₂ under 2, or under 5 if that zero is sharp. The strongest peak of energy loss can lie far higher. Over 8 eV ε₁ often grazes zero, so the plasmon can be many eV wide, and another zero could have counted. Its energy hasn't been tested against measurement."], "values": {"unscreened_plasma_energy_of_free_electrons_eV": 7.18, "least_unscreened_plasma_energy_over_polarisations_eV": 5.85, "polarisation_of_plasmon_and_onset": "along a", "lowest_plasmon_eV": 11.62, "interband_onset_eV": null, "reflectance_percent": {"450 nm": 78, "550 nm": 77, "633 nm": 79, "650 nm": 80}, "permittivity_at_633_nm": {"ε1": -23, "ε2": 18}, "interband_ε2": {"0.5 eV": 147, "0.75 eV": 93, "1 eV": 57, "1.25 eV": 42, "1.5 eV": 29, "2 eV": 18, "3 eV": 8.7, "5 eV": 3.2}, "plasmonic_quality_−ε1/ε2_at_633_nm": 1.3, "colour_CIELAB": {"L*": 90, "a*": 0, "b*": -1, "C*": 1}, "sunlight_absorbed_by_an_opaque_piece_percent": 18, "daylight_through_a_10_nm_film_percent": 18, "width_of_hyperbolic_range_eV": 0.0, "absorption_of_a_small_sphere_in_water_um2_per_um3": {"400 to 700 nm": 9.2, "700 to 1350 nm": 1.8}, "mean_interband_ε2_from_800_to_2500_nm": 68}, "structure": {"cell": {"a": 2.82, "b": 2.877, "c": 22.665}, "sites": [["Ag", "2q", 0, 0, 0.3581], ["Ag", "2s", 0.5, 0, 0.0851], ["Zn", "1e", 0, 0.5, 0], ["Zn", "2t", 0.5, 0.5, 0.272], ["Ga", "2q", 0, 0, 0.1889], ["Ga", "2t", 0.5, 0.5, 0.4448]], "relaxed_in": "r²SCAN", "starting_structure": "a calculated one from the Alexandria database"}, "ground_state": {"method": "r²SCAN", "program": "dft", "energy_above_hull_meV_per_atom": 66, "magnetic_order": "none"}, "notes_on_the_results": {"notes": ["The free electrons' plasma energy is 7.18 eV (7.8 along a, 7.7 along b and 5.8 along c). The plasmon is given for light polarised along a, where the crystal conducts best. With the transitions between bands, the lowest plasmon lies at 11.62 eV, where that polarisation's ε₁ rises through zero and ε₂, with the free electrons' part, is 1.1.", "For light polarised along a, the ε₂ of the transitions between bands is already over 1 at 0.3 eV, the lowest energy that is looked at, so no onset is given. A clear window, in which it stays under 1 just above the plasmon, is looked for only where the plasmon lies under 5 eV.", "At 633 nm, depending on the polarisation, it reflects 83% along a, 80% along b and 73% along c, a contrast of 10 points.", "The absorption of a small sphere of it in water has no strong, clear peak between 0.5 and 5 eV, but rises to 148 μm² per μm³ by 5 eV. The sphere's plasmon needs ε₁ near −3.5 and a small ε₂.", "The remaining notes are on the crystal's structure and ground state.", "The crystal's relaxation began in space group P-1 with 11 atoms in the primitive cell, and ended within 0.03 Å of the higher symmetry of space group Pmmm."]}, "run_times": {"this_property": ["r²SCAN single point with independent-particle optics (11 atoms, 338 k-points, 140 bands, k·p interpolation between the k-points): 72 s on 16 vCPUs (AMD EPYC)."]}}